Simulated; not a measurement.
{"formula": "TmFe2O4", "space_group": "C2/m", "property": "optical response and colour of a metal", "method": {"name": "r²SCAN+U (U = 2.5 eV on Fe)", "program": "our DFT code", "known_error": "In our tests on 21 metals, its reflectance near 633 nm missed the measured one by 4 percentage points in the median, but by 19 to 28 in copper, TiN and AuAl₂, and in an earlier test by 38 in VN."}, "notes": ["The spectrum is that of independent particles, without local fields or spin–orbit coupling. The free electrons' damping isn't calculated, but taken as 0.1 eV. The transitions between bands are smeared by 0.1 eV, and their lifetimes, which would smooth peaks and dips, are left out.", "A reflectance is a flat surface's at normal incidence, and the colour is that of its mirror reflection in daylight. They and ε are means over polarisations. The film is free-standing and has that mean ε, and the sunlight is AM1.5G. The sphere is far smaller than the wavelength, and a value for a range is a mean over photon energy.", "The lowest plasmon is taken as the first energy at which ε₁ rises through zero with an ε₂ under 2, or under 5 if that zero is sharp. The strongest peak of energy loss can lie far higher.", "The remaining notes are on the crystal's structure and ground state.", "Tm is calculated as trivalent, with its 4f electrons held in the core, so their moment and levels are left out. Its PAW file is pslibrary's, regenerated with an added f projector that was set by agreement with VASP.", "r²SCAN+U can choose the wrong magnetic order, or give one to a crystal that really has none.", "With a U, an order of the d orbitals can distort a crystal far more than it really does."], "caution": "The crystal's structure or ground state is in some doubt; see the notes after the results.", "values": {"unscreened_plasma_energy_of_free_electrons_eV": 1.83, "least_unscreened_plasma_energy_over_polarisations_eV": 0.03, "polarisation_of_plasmon_and_onset": "in the direction in which the crystal conducts best", "lowest_plasmon_eV": 1.36, "interband_onset_eV": 1.54, "width_of_clear_window_above_plasmon_eV": 0.18, "reflectance_percent": {"450 nm": 12, "550 nm": 11, "633 nm": 12, "650 nm": 12}, "permittivity_at_633_nm": {"ε1": 4.1, "ε2": 0.69}, "interband_ε2": {"0.5 eV": 0.01, "0.75 eV": 0.0, "1 eV": 0.0, "1.25 eV": 0.0, "1.5 eV": 0.33, "2 eV": 0.74, "3 eV": 0.75, "5 eV": 2.3}, "colour_CIELAB": {"L*": 41, "a*": 3, "b*": -1, "C*": 3}, "sunlight_absorbed_by_an_opaque_piece_percent": 81, "daylight_through_a_10_nm_film_percent": 90, "width_of_hyperbolic_range_eV": 1.02, "absorption_of_a_small_sphere_in_water_um2_per_um3": {"400 to 700 nm": 3.4, "700 to 1350 nm": 9.1}, "mean_interband_ε2_from_800_to_2500_nm": 0.05}, "structure": {"cell": {"a": 5.997, "b": 3.463, "c": 8.525, "beta": 103.19}, "sites": [["Tm", "2a", 0, 0, 0], ["Fe", "4i", 0.2152, 0, 0.6416], ["O", "4i", 0.129, 0, 0.3843], ["O", "4i", 0.2938, 0, 0.8776]], "relaxed_in": "r²SCAN+U (U = 2.5 eV on Fe)", "starting_structure": "a calculated one from the Materials Project"}, "ground_state": {"method": "r²SCAN+U", "program": "our DFT code", "energy_above_hull_meV_per_atom": 56, "magnetic_order_without_4f_moments": "antiferromagnetic"}, "notes_on_the_results": {"notes": ["The free electrons' plasma energy is 1.83 eV (3.1 along b, 0.4 along a and 0.0 perpendicular to the ab plane). The plasmon is given for light polarised in the direction in which the crystal conducts best. With the transitions between bands, the lowest plasmon lies at 1.36 eV, where that polarisation's ε₁ rises through zero and ε₂, with the free electrons' part, is 0.56.", "Up to 8 eV, the mean ε₂ of the transitions between bands has local peaks of 0.90 at 2.1 eV, 4.5 at 6.0 eV and 3.8 at 7.6 eV. For light polarised in the direction in which the crystal conducts best, the ε₂ of the transitions between bands first reaches 1 at 1.54 eV. It stays under 1 from the plasmon up to 1.54 eV, which is a clear window of 0.18 eV.", "At 633 nm, depending on the polarisation, the reflectance runs from 7 to 16%, a contrast of 9 points.", "Between 0.5 and 5 eV, a small sphere of it in water absorbs with its most prominent peak at 1.09 eV, where its cross-section for each volume is 51 μm² per μm³ and ε is −3.5 + 0.76i for the polarisation that absorbs most. The sphere's plasmon needs ε₁ near −3.5 and a small ε₂.", "From 0.3 eV, the lowest energy that is looked at, to 1.32 eV the crystal is hyperbolic: ε₁ is negative for one polarisation and positive for another, and in both larger in size than ε₂. The loss matters least at 0.83 eV, where ε is −9.6 + 1.7i along b and 4.1 + 0.01i at 11° from c. Its upper end is set by the negative ε₁, and just beyond it ε is −0.38 + 0.50i along b.", "These are the figures of the magnetic order that is given, and can change much with that order. The plasma energy and colour can be far off if the moments are false. Its free electrons move almost only along one direction. Such a metal often opens a gap by a Peierls distortion, which needs a larger cell or less symmetry than the relaxation allows. The 4f electrons of Tm are held in the core, so every transition from or to them is missing.", "The remaining notes are on the crystal's structure and ground state.", "The crystal's structure is within 0.1 Å of space group R-3m.", "The crystal's relaxation began in space group R-3m with 7 atoms in the primitive cell, and didn't keep that symmetry.", "Another structure of this formula, one built by analogy with a form of YFe₂O₄, in space group C2/m, lies 30 meV per atom below the crystal.", "The lowest calculated mixture of competing phases rests on the fitted energy of Fe, with which that metal's compounds are usually off by 0.1 eV for each of its atoms, and seldom by over 0.3. Alloys and other metal-rich compounds of Fe are left out in r²SCAN+U, and one of them might lower the mixture.", "The crystal comes out as a metal with its U, which suits insulators: a U favours moments, and an order of charges or orbitals that would open a gap can be missed."]}, "run_times": {"this_property": ["Our DFT code, r²SCAN+U single point with independent-particle optics (14 atoms, 576 k-points, 86 empty bands, spin-polarised): 56 min on 16 vCPUs (AMD EPYC)."]}}